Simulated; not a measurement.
{"material": "amorphous SiO₂/largely crystalline HfO₂ with an oxide layer of 75% V and 25% Ta", "family": "dipole layers between amorphous silica and largely crystalline hafnia", "design": {"dopant": "Ta", "codopant": "V", "share": 75}, "added_cations_1e14_per_cm2": {"Ta": 1.81, "V": 5.44}, "method": "Learned potentials made this structure. NEP89 quenched the two films, and PET-MAD relaxed them, and then, with every mass set to 25 u, melted the middle of the stack at 5000 K, held it at 3200 K for 4.5 ps, cooled it to 1400 K in 9 ps and then to 100 K, and relaxed it. r²SCAN at 500 eV (PAW, Γ point, dipole correction) then relaxed it for up to 12 steps, towards 0.12 eV/Å. Atoms tagged 0 stayed where the potentials put them, and those tagged 2 moved as one body. The undoped stacks' and crystalline oxides' values were calculated beforehand in the DFT code, with the same PAW files. A threshold shift is the vacuum step of a blank, which is the same stack with a layer of HfO₂, less this stack's.", "check_against_measurements": "This method missed its check: for six elements, differences between mean shifts were 0.32 V off, where 0.25 was allowed and predicting no change gives 0.44. That supports a large change's direction, and not its size. The other quantities are unchecked. No measured shift was compared for V.", "limits": "There is no silicon channel, gate metal or fixed charge, and the layer was put at the interface by hand. The potentials have no explicit long-range electrostatics. PET-MAD's energies favour large dipoles more than r²SCAN's do, so it probably exaggerates differences between layers. The slab's free faces can set its gap. The melt's height is fixed by an assumed volume for each oxide, which the added thickness mostly repeats.", "note": "This is one small glass. Its step scatters from glass to glass by 0.6 to 1.2 V, depending on the layer, so only the mean of many is a prediction. A state's shares are as the DFT code divides it among the atoms, and another division would give other shares.", "zero_of_the_shifts": "The blank only adds HfO₂ to HfO₂, which should shift nothing, yet its vacuum step lies 0.26 ± 0.05 V from that of the stack with no layer, for an unknown cause. So the zero of these shifts is unsure by about that much, and those from the blank were mostly more negative than the measured ones.", "threshold_shift_of_all_cells_V": {"mean": -0.383, "standard_error": 0.068, "cells": 124, "mean_from_the_stack_with_no_layer": -0.123}, "left_out_of_the_mean_because": "the gap was under 0.2 eV", "r2SCAN": {"vacuum_step_hafnia_less_silica_eV": -2.874, "slab_gap_eV": 0.155, "highest_filled_state_shares": {"O": 0.95, "Si": 0.05, "Hf": 0.0, "V": 0.0, "Ta": 0.0}, "lowest_empty_state_shares": {"O": 0.24, "Si": 0.0, "Hf": 0.01, "V": 0.75, "Ta": 0.0}, "threshold_shift_V": 1.492, "largest_force_left_eV_per_angstrom": 0.11, "dopants": {"Ta": {"effective_coordination_number": 5.27, "oxygen_bond_angstrom": 1.963, "share_of_its_oxygens_on_Si": 0.0, "share_of_its_oxygens_on_Hf": 0.64}, "V": {"effective_coordination_number": 3.47, "oxygen_bond_angstrom": 1.698, "share_of_its_oxygens_on_Si": 0.05, "share_of_its_oxygens_on_Hf": 0.43}}, "Si_O_Si_bridges": 47, "oxygens_on_one_Si": 2, "O_O_bonds": 0}, "structure_from_the_learned_potentials": {"cell_angstrom": [10.5, 10.5, 30.0], "elements": "O O O O O O O O Si O Si O O O Si O Si O O Si O Si O O Si Si Si O O O Si O O O Si O Si O O O Si O O O O O O O O Si Si Si Si O Si O O O O Si O O Si O Si O Si O O O Si Si Hf O O Hf Hf O O O O Hf O O O O O Hf O Hf O O O O Hf O O Hf O Hf O Hf O O O O O O Hf O O O O Hf Hf Hf O Hf O O Hf O O O Hf O Hf O O O Hf Hf O O Hf O Hf O O O Hf O Hf O O V O Ta O O O V O O Ta V O O O V O O O O O V O O O O V O", "tags": "0010101011011011001010000001111001010101011010001010001011110011101010112121222212122121111211212112121222112222121121221121221221221121111212111111111111111111111111111111", "positions_angstrom": [[5.346, 7.885, 5.536], [6.791, 5.822, 5.937], [6.033, 10.275, 10.176], [0.037, 2.566, 6.752], [6.535, 6.576, 12.093], [3.437, 4.273, 8.171], [8.742, 5.292, 12.222], [1.665, 0.792, 5.784], [3.684, 9.0, 11.208], [6.965, 2.175, 10.098], [1.586, 2.216, 6.546], [7.311, 5.059, 9.978], [0.282, 9.264, 10.619], [2.336, 8.826, 7.282], [7.232, 0.61, 9.579], [1.688, 3.412, 9.92], [7.77, 0.373, 6.385], [4.191, 5.452, 5.913], [6.551, 3.878, 12.14], [1.474, 7.513, 7.759], [5.147, 1.756, 12.18], [8.383, 5.905, 6.206], [7.542, 0.557, 7.98], [5.347, 9.317, 7.733], [9.937, 8.491, 5.996], [5.214, 8.133, 8.847], [2.143, 9.734, 5.921], [0.221, 0.373, 17.27], [4.882, 8.53, 12.138], [3.854, 8.386, 9.722], [9.971, 0.088, 11.146], [5.153, 6.782, 7.932], [8.458, 3.424, 8.072], [2.954, 6.974, 14.166], [2.932, 2.97, 8.986], [3.271, 0.037, 11.247], [5.375, 6.476, 6.335], [7.402, 9.076, 12.293], [8.534, 5.994, 7.831], [2.29, 8.212, 11.825], [9.028, 3.075, 6.574], [7.661, 1.438, 12.452], [9.871, 4.961, 9.859], [8.937, 9.77, 6.086], [0.368, 6.688, 11.661], [9.098, 7.178, 5.46], [3.725, 9.862, 5.48], [1.899, 6.135, 6.979], [8.716, 0.189, 10.176], [8.52, 4.809, 8.942], [6.346, 8.112, 11.548], [2.922, 4.879, 6.74], [5.168, 9.394, 6.104], [10.449, 7.977, 7.451], [7.953, 10.438, 12.988], [0.84, 8.941, 5.217], [6.395, 7.826, 9.93], [0.487, 4.002, 12.087], [7.373, 0.054, 14.499], [1.232, 2.773, 11.341], [6.382, 10.398, 5.671], [2.355, 1.893, 7.933], [1.038, 7.869, 10.76], [4.015, 2.244, 9.912], [6.573, 2.328, 11.666], [8.192, 1.866, 5.877], [3.79, 1.562, 11.383], [2.261, 3.598, 5.948], [1.506, 7.259, 9.359], [8.988, 4.465, 5.722], [10.132, 5.213, 11.445], [7.24, 5.226, 11.602], [3.929, 2.368, 24.358], [4.027, 5.934, 18.749], [2.64, 4.121, 24.728], [5.517, 7.679, 19.421], [1.263, 4.12, 23.258], [0.141, 9.37, 22.961], [7.921, 5.863, 22.767], [7.916, 9.365, 22.766], [4.011, 7.593, 20.809], [3.926, 9.368, 24.358], [7.089, 9.004, 18.996], [5.394, 5.869, 22.96], [5.08, 7.618, 24.779], [2.006, 5.515, 16.402], [2.667, 9.368, 22.775], [4.666, 0.916, 18.323], [6.648, 4.37, 17.667], [0.22, 4.025, 19.259], [5.829, 9.235, 16.27], [7.885, 7.616, 24.719], [1.642, 9.341, 19.074], [0.381, 6.593, 14.526], [1.263, 7.621, 23.26], [9.185, 4.098, 20.552], [2.635, 0.618, 24.729], [3.053, 9.464, 20.617], [8.551, 8.462, 16.297], [3.931, 5.868, 24.356], [6.864, 0.528, 21.139], [6.514, 4.119, 23.253], [1.525, 4.152, 21.104], [10.326, 7.62, 24.783], [5.082, 4.118, 24.78], [2.637, 7.621, 24.731], [4.102, 4.25, 20.782], [8.876, 6.145, 18.758], [9.174, 9.368, 24.35], [2.671, 5.872, 22.774], [0.144, 2.37, 22.962], [5.39, 9.37, 22.963], [10.427, 4.422, 17.341], [9.176, 2.369, 24.351], [1.869, 9.468, 16.877], [0.296, 0.564, 19.517], [5.077, 0.619, 24.782], [2.874, 2.517, 20.629], [7.884, 0.621, 24.715], [10.324, 0.619, 24.779], [0.209, 7.68, 19.473], [3.066, 0.423, 17.294], [7.887, 4.121, 24.728], [6.738, 7.738, 21.126], [6.507, 0.62, 23.25], [7.918, 2.377, 22.767], [8.148, 9.4, 20.704], [0.146, 5.871, 22.966], [10.328, 4.117, 24.781], [1.568, 0.545, 21.116], [1.261, 0.62, 23.258], [9.176, 5.867, 24.353], [8.584, 5.799, 16.147], [6.388, 5.796, 19.625], [6.51, 7.62, 23.249], [1.52, 7.679, 21.075], [2.793, 5.908, 20.624], [0.343, 1.447, 11.092], [3.959, 0.843, 20.413], [2.669, 2.366, 22.776], [8.076, 5.849, 20.717], [5.391, 2.37, 22.962], [7.948, 2.204, 20.626], [6.412, 2.273, 19.23], [9.12, 2.277, 15.882], [5.775, 0.241, 15.297], [5.538, 1.412, 16.56], [5.542, 3.977, 19.373], [9.624, 9.388, 19.263], [1.37, 2.368, 19.253], [4.66, 5.805, 16.062], [7.596, 5.799, 17.512], [3.215, 7.986, 16.947], [0.432, 7.617, 17.329], [0.154, 6.029, 16.352], [3.484, 6.267, 16.993], [7.845, 0.279, 17.283], [6.714, 3.934, 21.082], [4.498, 0.143, 14.377], [1.617, 7.682, 13.793], [9.282, 7.494, 20.91], [9.564, 10.3, 12.713], [2.576, 2.348, 12.132], [4.018, 2.863, 18.759], [1.547, 9.031, 14.854], [9.218, 1.33, 17.132], [9.332, 2.144, 18.78], [4.499, 9.412, 19.074], [6.548, 7.179, 17.484], [9.354, 0.715, 20.919], [7.341, 9.035, 17.138], [1.217, 5.847, 19.284]]}, "structure_after_r2SCAN": {"cell_angstrom": [10.5, 10.5, 30.0], "elements": "O O O O O O O O Si O Si O O O Si O Si O O Si O Si O O Si Si Si O O O Si O O O Si O Si O O O Si O O O O O O O O Si Si Si Si O Si O O O O Si O O Si O Si O Si O O O Si Si Hf O O Hf Hf O O O O Hf O O O O O Hf O Hf O O O O Hf O O Hf O Hf O Hf O O O O O O Hf O O O O Hf Hf Hf O Hf O O Hf O O O Hf O Hf O O O Hf Hf O O Hf O Hf O O O Hf O Hf O O V O Ta O O O V O O Ta V O O O V O O O O O V O O O O V O", "tags": "0010101011011011001010000001111001010101011010001010001011110011101010112121222212122121111211212112121222112222121121221121221221221121111212111111111111111111111111111111", "positions_angstrom": [[5.346, 7.885, 5.536], [6.791, 5.822, 5.937], [6.031, 10.203, 10.151], [0.037, 2.566, 6.752], [6.443, 6.355, 12.101], [3.437, 4.273, 8.171], [8.808, 5.409, 12.201], [1.665, 0.792, 5.784], [3.764, 8.951, 11.225], [7.103, 2.038, 10.234], [1.586, 2.216, 6.546], [7.335, 4.932, 10.026], [0.373, 9.095, 10.556], [2.336, 8.826, 7.282], [7.252, 0.509, 9.581], [1.689, 3.406, 9.929], [7.77, 0.373, 6.385], [4.191, 5.452, 5.913], [6.852, 3.675, 12.286], [1.474, 7.513, 7.759], [5.129, 1.786, 12.209], [8.383, 5.905, 6.206], [7.542, 0.557, 7.98], [5.347, 9.317, 7.733], [9.937, 8.491, 5.996], [5.214, 8.133, 8.847], [2.143, 9.734, 5.921], [0.926, -0.772, 17.174], [4.958, 8.423, 12.129], [3.861, 8.393, 9.718], [10.054, -0.068, 11.018], [5.153, 6.782, 7.932], [8.458, 3.424, 8.072], [3.324, 6.09, 13.514], [2.932, 2.97, 8.986], [3.328, -0.024, 11.346], [5.375, 6.476, 6.335], [7.546, 8.776, 12.187], [8.534, 5.994, 7.831], [2.412, 8.072, 11.812], [9.028, 3.075, 6.574], [7.542, 1.09, 12.63], [9.892, 4.991, 9.84], [8.937, 9.77, 6.086], [0.626, 6.487, 11.724], [9.098, 7.178, 5.46], [3.725, 9.862, 5.48], [1.899, 6.135, 6.979], [8.737, -0.001, 10.138], [8.52, 4.809, 8.942], [6.37, 7.887, 11.527], [2.922, 4.879, 6.74], [5.168, 9.394, 6.104], [10.449, 7.977, 7.451], [8.111, 10.111, 12.906], [0.84, 8.941, 5.217], [6.381, 7.703, 9.916], [0.352, 3.799, 12.042], [7.845, -0.573, 14.499], [1.21, 2.654, 11.278], [6.382, 10.398, 5.671], [2.355, 1.893, 7.933], [1.173, 7.737, 10.758], [3.998, 2.211, 9.921], [6.65, 2.142, 11.782], [8.192, 1.866, 5.877], [3.797, 1.527, 11.389], [2.261, 3.598, 5.948], [1.557, 7.14, 9.337], [8.988, 4.465, 5.722], [10.17, 5.126, 11.425], [7.304, 5.081, 11.649], [4.67, 1.202, 24.239], [4.688, 4.851, 18.58], [3.381, 2.956, 24.609], [6.215, 6.527, 19.317], [2.005, 2.954, 23.139], [0.882, 8.205, 22.843], [8.662, 4.698, 22.649], [8.657, 8.199, 22.648], [4.736, 6.41, 20.729], [4.667, 8.202, 24.24], [7.744, 7.924, 18.884], [6.135, 4.703, 22.841], [5.821, 6.452, 24.66], [2.695, 4.459, 16.172], [3.408, 8.203, 22.657], [5.372, -0.293, 18.26], [7.316, 3.248, 17.543], [0.944, 2.865, 19.096], [6.362, 8.398, 16.309], [8.626, 6.451, 24.601], [2.328, 8.169, 18.945], [0.908, 5.623, 14.387], [2.004, 6.455, 23.141], [9.912, 2.974, 20.394], [3.376, -0.547, 24.611], [3.731, 8.269, 20.502], [9.06, 7.427, 16.045], [4.672, 4.702, 24.237], [7.592, -0.62, 21.028], [7.256, 2.954, 23.134], [2.253, 2.988, 20.982], [11.067, 6.455, 24.664], [5.823, 2.953, 24.662], [3.378, 6.456, 24.612], [4.829, 3.121, 20.652], [9.518, 5.051, 18.627], [9.915, 8.202, 24.232], [3.412, 4.706, 22.656], [0.885, 1.205, 22.843], [6.131, 8.205, 22.844], [11.127, 3.334, 17.206], [9.917, 1.204, 24.233], [2.547, 8.358, 16.732], [1.014, -0.595, 19.393], [5.818, -0.546, 24.664], [3.601, 1.37, 20.502], [8.625, -0.545, 24.597], [11.065, -0.546, 24.661], [0.91, 6.523, 19.346], [3.774, -0.732, 17.226], [8.628, 2.956, 24.61], [7.468, 6.582, 21.001], [7.248, -0.546, 23.132], [8.659, 1.212, 22.649], [8.852, 8.249, 20.573], [0.888, 4.706, 22.848], [11.07, 2.952, 24.663], [2.277, -0.635, 20.999], [2.002, -0.546, 23.139], [9.917, 4.702, 24.235], [9.242, 4.716, 16.054], [7.076, 4.645, 19.504], [7.251, 6.454, 23.131], [2.241, 6.532, 20.952], [3.517, 4.75, 20.489], [0.402, 1.304, 10.922], [4.66, -0.334, 20.313], [3.41, 1.2, 22.657], [8.778, 4.7, 20.587], [6.132, 1.205, 22.844], [8.692, 1.062, 20.509], [7.159, 1.119, 19.136], [9.885, 1.14, 15.761], [6.299, -0.563, 15.322], [6.159, 0.566, 16.609], [6.276, 2.798, 19.239], [10.321, 8.232, 19.155], [2.095, 1.206, 19.129], [5.359, 4.762, 15.858], [8.245, 4.708, 17.392], [3.893, 6.875, 16.744], [1.084, 6.487, 17.189], [0.844, 4.938, 16.164], [4.176, 5.172, 16.808], [8.533, -0.803, 17.19], [7.446, 2.792, 20.966], [5.041, -0.511, 14.375], [1.958, 6.838, 13.523], [10.007, 6.324, 20.796], [9.698, 10.156, 12.588], [2.536, 2.271, 12.12], [4.74, 1.686, 18.697], [2.091, 8.038, 14.755], [9.938, 0.2, 17.015], [10.056, 1.02, 18.655], [5.14, 8.207, 18.984], [7.206, 6.107, 17.356], [10.078, -0.427, 20.792], [7.932, 7.99, 16.997], [1.925, 4.695, 19.166]]}, "run_times": ["melt and quench of 2 cells with the learned potential PET-MAD, 64 runs (172 atoms): 4,335 to 5,712 s each on 4 vCPUs (AMD EPYC).", "r²SCAN relaxation, 128 runs (172 atoms): 114 to 1,247 s each on 16 vCPUs (AMD EPYC, Intel Xeon).", "HSE06 single point, 4 runs (172 atoms): 740 to 2,369 s each on 16 vCPUs (AMD EPYC, Intel Xeon)."]}